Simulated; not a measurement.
{"step": "Si–Si + HF → Si–F + H–Si", "site": "a vacancy of O", "place": "0.3 Å into the Si₀.₅Ge₀.₅ from interface 1, the upper (001) face of Si₀.₅Ge₀.₅ under SiO₂", "stack": "HfO₂/SiO₂ on Si₀.₅Ge₀.₅(001)", "series": ["the reactions of one O vacancy (at O99, a vacancy of O) in a stack of HfO₂/SiO₂ on Si₀.₅Ge₀.₅(001), by the reagent", "Si–Si + HF → Si–F + H–Si, at the vacancy that O99 leaves in a stack of HfO₂/SiO₂ on Si(001), and in stacks of the same bonding, by the channel's share of Ge"], "model": "The clean cell has 289 atoms and is 10.9 × 10.9 Å in the plane. It repeats 16 Å of Si₀.₅Ge₀.₅, 6 Å of amorphous SiO₂, 10 Å of amorphous HfO₂ and 6 Å of amorphous SiO₂, with no vacuum. The cell is a periodic stack of 16 Å of Si₀.₅Ge₀.₅(001), at Si's r²SCAN lattice in the plane, and 10 Å of amorphous HfO₂, of about 9.5 g/cm³, with 6 Å of amorphous SiO₂ between them on each side. The alloy is ordered, and its outermost plane on each face is all Si. The channel's two faces have 24 Si–O and 4 Si–H bonds, and 2 Si–Si between their own atoms. The film has just enough oxygen to close every shell. The learned potentials NEP89 and PET-MAD melted the film and cooled it over about 160 ps, with restraints that kept the faces' chosen bonds, the layers and a small dipole, and kept it from crystallising. It was chosen from several such quenches for a clean gap and a weak field in the channel, in r²SCAN, as HfO₂/SiO₂ on Si(001), whose elements were then changed. r²SCAN made and undid 12 defects in it, to let it settle, and relaxed its atoms and its period. A real interface has many local structures, and this is only one model.", "method": "Plane-wave PAW DFT in our DFT code, with waves that fade out about a cutoff of 510 eV and end at 561, the one k-point (¼, ¼, ¼) and 0.01 eV of Gaussian smearing. A model of springs sketched routes for this step, with its possible partners and the sides from which they meet. PET-MAD and another learned potential followed those, and proposed 6 routes. The meta-GGA r²SCAN took a single point at each one's top, and relaxed the ends of each, with all atoms free in a fixed lattice. It ran a climbing-image nudged elastic band of five inner images on 2 of them, and the one with about the lowest top is given, with a preference for the named bonds and for low ends. The screened hybrid HSE06 then relaxed that route's ends and band again. The values in the double range-separated hybrid HISS are single points on HSE06's structures. The values in r²SCAN+rVV10 and the GGA RPBE are single points on r²SCAN's structures. The periodic images of each stage's fitted dipole are removed by this study's own model of layered dielectrics. Every functional's start, top and end were solved with a search for lower electronic states. This is one step at one site of one model, and another mechanism can be lower. The energies have no vibrations, tunnelling or temperature.", "known_errors": "Against 10 measured activation energies of H₂'s reaction with dangling bonds and of the H's loss, with zero-point terms, HSE06 was 0.35 eV off on average (16% of their size). That missed our marks, but beat predicting no change between like cases. The others' mean misses were: HISS 0.36 eV (17%), r²SCAN 0.39 eV (18%). At the Si and Ge of a channel, its barriers counted from H₂ in the gas were on average 0.33 eV too low (21%), and its energies to free an H atom 0.48 eV too high (18%). Some of the measured barriers count from H₂ dissolved in the oxide, which could move that first error by 0.1 eV (6%) either way. Those are all in Si, SiGe, SiC or SiO₂, and no other material's, passivant's or step's energy was checked. In 162 cases drawn at random, a wider search from another seed found a top over 0.1 eV lower in r²SCAN for 11, by up to 1.05 eV (65% of its barrier). In 124 cases, VASP's r²SCAN barrier on the same structures differed by 0.01 eV on average (0.9%). A site alone was relaxed once from the clean stack's structure, with no search for lower forms. ", "notes": ["In HSE06 and r²SCAN the program warned that an end may lie above its minimum, which would make the barrier from it too low.", "In HSE06 the path passes a well of at least 0.34 eV, so it is more than one step, and only one of its tops was climbed.", "In r²SCAN the path passes a well of at least 0.32 eV, so it is more than one step, and only one of its tops was climbed.", "In r²SCAN the path dips at least 0.18 eV under its start on that side of the top, so the barrier from that dip is higher."], "conventions": "The reaction energy is the end's less the start's. Each is this route's own local minimum, with the reactants or the products side by side, and their lowest form can lie well under it. Atoms keep their numbers in the clean stack, but for added ones and the site's own H, which follow those, and z runs across the layers. Each near atom is given in one periodic image, so a bond may cross the cell's edge. An IAO charge is an atom's charge in our DFT code's intrinsic atomic orbitals.", "bonds_in_HSE06": {"broken": ["Si95–Si96", "F290–H291"], "formed": ["Si95–F290", "Si96–H291"]}, "barrier_eV": {"HSE06": 1.14, "HISS": 1.22, "r²SCAN": 0.96, "r²SCAN+rVV10": 0.96, "RPBE": 0.9}, "reverse_barrier_eV": {"HSE06": 1.82, "HISS": 1.95, "r²SCAN": 1.77, "r²SCAN+rVV10": 1.75, "RPBE": 1.66}, "reaction_energy_eV": {"HSE06": -0.68, "HISS": -0.73, "r²SCAN": -0.81, "r²SCAN+rVV10": -0.79, "RPBE": -0.76}, "eV over the neutral site alone and HF in the gas": {"start": {"HSE06": 0.56, "HISS": 0.53, "r²SCAN": 0.32, "r²SCAN+rVV10": 0.15, "RPBE": 1.0}, "top": {"HSE06": 1.7, "HISS": 1.75, "r²SCAN": 1.28, "r²SCAN+rVV10": 1.11, "RPBE": 1.91}, "end": {"HSE06": -0.12, "HISS": -0.2, "r²SCAN": -0.48, "r²SCAN+rVV10": -0.63, "RPBE": 0.25}}, "agreement_of_the_functionals": {"spread_of_the_barrier": "0.32 eV, or 28% of HSE06's barrier", "all_give_the_reaction_energy_one_sign": true}, "paths": {"HSE06": {"distance_along_it_angstrom": [0.0, 1.72, 2.77, 4.5, 5.84, 6.56, 8.06], "uncorrected_energy_eV": [0.0, 0.21, 0.05, 1.14, -0.25, 0.09, -0.69], "lengths_angstrom": {"Si95–Si96": [2.53, 2.52, 2.51, 2.99, 3.22, 3.31, 3.28], "Si95–F290": [3.05, 2.59, 2.53, 2.32, 1.78, 2.51, 1.66], "Si96–H291": [3.69, 3.18, 2.59, 1.73, 1.59, 1.64, 1.54], "F290–H291": [0.96, 0.93, 0.94, 1.29, 2.21, 2.51, 2.14]}}, "r²SCAN": {"distance_along_it_angstrom": [0.0, 1.38, 2.57, 3.67, 4.97, 5.87, 6.86], "uncorrected_energy_eV": [0.0, 0.14, -0.18, 0.24, 0.96, -0.28, -0.81], "lengths_angstrom": {"Si95–Si96": [2.53, 2.52, 2.51, 2.57, 3.0, 3.2, 3.24], "Si95–F290": [3.04, 2.67, 2.6, 2.65, 2.4, 1.79, 1.67], "Si96–H291": [3.68, 3.24, 3.07, 2.22, 1.74, 1.55, 1.56], "F290–H291": [0.96, 0.94, 0.97, 0.94, 1.31, 1.92, 2.16]}}}, "hydrogen's_vibrations_in_r²SCAN": {"moving_atoms_with_all_others_held": ["H291"], "harmonic_modes_per_cm": {"start": [767, 1015, 3057], "top": ["959i", 756, 1480], "end": [646, 1074, 1668]}, "zero_point_energy_to_add_eV": {"barrier": {"H": -0.161, "D": -0.114}, "reverse_barrier": {"H": -0.071, "D": -0.051}, "reaction_energy": {"H": -0.09, "D": -0.064}}}, "rates": {"about": "Estimates as (kT/h) exp(−barrier/kT), with any zero-point term above, and with no entropy or tunnelling. They are for atoms that already lie as at that end, so the supply of a reactant isn't in them. A barrier under 0.15 eV has none, nor has a path with no top between its ends, or an end that is held or that lies over a dip. The isotope ratio is from the harmonic partition functions of the modes above. An error of 0.1 eV is a factor of 18 at 125 °C, and of 6 at 400 °C.", "forward at 125 °C": {"log10_per_second": {"HSE06": 0.5, "HISS": -0.5}, "spread_in_decades": 1.0, "rate_over_that_with_D_for_every_moving_H": 4.1}, "forward at 400 °C": {"log10_per_second": {"HSE06": 5.8, "HISS": 5.2}, "spread_in_decades": 0.6, "rate_over_that_with_D_for_every_moving_H": 2.4}, "reverse at 125 °C": {"log10_per_second": {"HSE06": -9.2, "HISS": -10.9, "r²SCAN": -8.6, "r²SCAN+rVV10": -8.3, "RPBE": -7.2}, "spread_in_decades": 3.7, "rate_over_that_with_D_for_every_moving_H": 2.0}, "reverse at 400 °C": {"log10_per_second": {"HSE06": 0.1, "HISS": -0.9, "r²SCAN": 0.4, "r²SCAN+rVV10": 0.6, "RPBE": 1.3}, "spread_in_decades": 2.2, "rate_over_that_with_D_for_every_moving_H": 1.6}}, "electrons_in_HSE06": {"gap of Si₀.₅Ge₀.₅, eV": 0.74, "start": {"iao_charges": {"F290": -0.5, "H291": 0.44, "Si96": 0.59, "Si95": 0.59}}, "top": {"iao_charges": {"F290": -0.6, "H291": 0.13, "Si96": 0.65, "Si95": 0.81}}, "end": {"iao_charges": {"F290": -0.57, "H291": -0.17, "Si96": 0.77, "Si95": 1.11}}}, "ends_in_HSE06": {"start": [{"atom": "F290", "bonds_angstrom": {"H291": 0.956}}, {"atom": "H291", "bonds_angstrom": {"F290": 0.956}}, {"atom": "Si96", "bonds_angstrom": {"O107": 1.672, "Si88": 2.388, "Ge87": 2.469, "Si95": 2.529}, "bond_angles_degrees": [97.7, 100.9, 105.1, 108.4, 120.6, 121.4]}, {"atom": "Si95", "bonds_angstrom": {"O106": 1.658, "Ge84": 2.396, "Ge85": 2.432, "Si96": 2.529}, "bond_angles_degrees": [101.8, 102.4, 104.6, 111.1, 116.8, 119.4]}], "end": [{"atom": "F290", "bonds_angstrom": {"Si95": 1.656}}, {"atom": "H291", "bonds_angstrom": {"Si96": 1.542}}, {"atom": "Si96", "bonds_angstrom": {"H291": 1.542, "O107": 1.651, "Si88": 2.372, "Ge87": 2.428}, "bond_angles_degrees": [82.4, 107.1, 107.4, 108.4, 115.0, 129.9]}, {"atom": "Si95", "bonds_angstrom": {"O106": 1.637, "F290": 1.656, "Ge85": 2.401, "Ge84": 2.461}, "bond_angles_degrees": [90.1, 94.6, 95.2, 103.0, 132.1, 151.4]}]}, "near_atoms_in_HSE06_angstrom": {"start": {"H291": [-0.41, -0.25, 2.64], "F290": [0.27, -0.25, 1.97], "Si96": [0.52, 1.4, -0.52], "Si95": [-1.41, -0.22, -0.58], "O107": [1.35, 1.72, 0.9], "O106": [-2.16, -0.65, 0.84], "Ge85": [-0.54, -2.03, -1.95], "Si88": [2.08, 0.56, -2.13], "O97": [2.3, -2.12, -0.33], "O129": [2.76, -0.3, 2.06], "Si175": [2.24, 1.23, 2.19], "Si160": [-2.2, -1.58, 2.15], "Si94": [1.17, -3.23, -0.79], "Si80": [0.77, -0.78, -3.52], "Si91": [3.35, -1.0, -0.96], "O220": [-1.1, -2.74, 2.01], "Ge87": [-0.54, 3.23, -1.8], "O169": [-1.6, -0.71, 3.41], "Ge84": [-3.25, 0.66, -1.84], "O105": [0.61, -3.99, 0.54], "Si251": [0.34, -3.5, 2.06], "O237": [1.7, -2.72, 2.51], "O242": [1.49, 1.49, 3.65], "Ge79": [-1.89, 1.94, -3.4], "Si217": [3.03, -1.76, 2.68], "Si93": [-2.49, 4.21, -0.77], "Si282": [-1.15, -1.1, 4.94], "O190": [0.3, -1.75, 5.16], "O139": [-1.15, 0.39, 5.58]}, "top, those over 0.1 Å from the start": {"H291": [0.0, 0.0, 0.0], "F290": [0.24, -1.05, 0.71], "Si96": [0.64, 1.52, -0.52], "Si95": [-1.59, -0.47, -0.6], "O107": [1.28, 1.76, 0.99], "O106": [-2.34, -0.73, 0.82], "O97": [2.41, -2.23, -0.36], "O129": [2.57, -0.3, 2.07], "O220": [-1.2, -2.79, 2.1]}, "end, those over 0.1 Å from the start": {"H291": [-0.62, 1.04, -0.6], "F290": [-0.11, -0.74, 0.48], "Si96": [0.75, 1.74, -0.59], "Si95": [-1.49, -0.65, -0.43], "O107": [1.3, 1.79, 0.97], "O106": [-2.51, -0.9, 0.83], "Ge85": [-0.53, -2.15, -2.04], "O129": [2.48, -0.34, 2.04], "Si160": [-2.31, -1.66, 2.25], "O220": [-1.2, -2.82, 2.08], "Ge87": [-0.46, 3.42, -1.86], "Ge84": [-3.12, 0.62, -1.76], "Ge79": [-1.81, 1.95, -3.33], "Si217": [2.91, -1.77, 2.68]}}, "other_routes_in_r²SCAN": ["Its top lies 0.07 eV under the given one's, and in it O169–H291 also breaks, F290–H291 doesn't change as named, Si92–F290 also forms, Si95–H291 also forms and Si95–F290 doesn't change as named."], "run_times": ["r²SCAN relaxation in our DFT code (289 atoms): 192 s on 16 vCPUs (AMD EPYC).", "r²SCAN single point with a search for lower states in our DFT code, 5 runs (288 to 290 atoms): 254 to 777 s each on 32 vCPUs (AMD EPYC, Intel Xeon).", "sketches of the reaction's routes from a model of springs: 5 s on 2 vCPUs (Intel Xeon).", "searches for saddles and their ends with a learned potential, and not DFT (290 atoms): 40 s on one shared H100.", "r²SCAN single point in our DFT code, 6 runs (290 atoms): 92 to 483 s each on 16 vCPUs (AMD EPYC, Intel Xeon).", "r²SCAN relaxation of a reaction's end in our DFT code, 14 runs (290 atoms): 247 to 919 s each on 16 vCPUs (AMD EPYC, Intel Xeon).", "search of the reaction's routes with the learned potential PET-MAD (290 atoms): 680 s on 16 vCPUs (AMD EPYC).", "r²SCAN elastic band in our DFT code, 2 runs (290 atoms): 1,312 to 1,496 s each on 32 vCPUs (AMD EPYC).", "r²SCAN relaxation of a reaction's end in our DFT code (288 atoms): 26 s on one H100.", "HSE06 relaxation in our DFT code (289 atoms): 46 s on one H200.", "HSE06 single point with a search for lower states in our DFT code (289 atoms): 80 s on one H200.", "HSE06 relaxation of a reaction's end in our DFT code, 3 runs (288 to 290 atoms): 26 to 30 s each on one H100.", "HSE06 elastic band in our DFT code (290 atoms): 230 s on one H100.", "HSE06 single point with a search for lower states in our DFT code, 4 runs (288 to 290 atoms): 83 to 87 s each on one H100.", "HISS single point with a search for lower states in our DFT code, 4 runs (288 to 290 atoms): 102 to 103 s each on one H100.", "HISS single point with a search for lower states in our DFT code (289 atoms): 98 s on one H200.", "RPBE single point with a search for lower states in our DFT code, 5 runs (288 to 290 atoms): 111 to 214 s each on 32 vCPUs (AMD EPYC, AMD EPYC 9755, Intel Xeon).", "r²SCAN+rVV10 single point with a search for lower states in our DFT code, 5 runs (288 to 290 atoms): 146 to 283 s each on 32 vCPUs (AMD EPYC, AMD EPYC 9755).", "r²SCAN displacements of hydrogen in our DFT code, 3 runs (290 atoms): 549 to 720 s each on 16 vCPUs (AMD EPYC 9755, Intel Xeon, Intel Xeon 6975P-C)."]}